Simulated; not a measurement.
{"material": "amorphous Si₃₇Ge₈Se₅₅", "family": "selector and phase-change alloys", "design": {"base": "Se", "second": "Ge", "second_percent": 8, "third": "Si", "third_percent": 37, "fourth": null, "fourth_percent": 0}, "nominal_atomic_percent": {"Ge": 8.0, "Se": 55.0, "Si": 37.0}, "method": "One cell of this glass, which learned potentials quenched from the melt and DFT then relaxed. One cell's values scatter about the glass's. The melts were cooled under a load, which was chosen to bring six trial glasses near their measured densities. So fast a quench leaves more disorder than a real glass has, and the composition may really crystallise or unmix. VASP then calculated the cells in r²SCAN+rVV10 at one k-point, without spin. A cell counts as relaxed if no force is over 0.15 eV/Å. A learned potential proposes how the ions follow a strain or a field, and directions in which it slides are pinned. That can leave one cell's modulus a fifth too high. The moduli are Voigt's averages, an upper bound. Neighbours are counted within 0.4 Å of the sum of their covalent radii but not across four-membered rings, and their means are over the atoms. The mean bond length averages each kind of bond's median. The formation energy is from the elements' crystals and molecules, whose runs had their own cutoff and k-meshes, with no correction. The electrons' responses are plain r²SCAN's. The spectrum is of independent electrons on a finer mesh, with the empty bands raised by HSE06's shift. Tauc's line is fitted where α is 100,000 to 400,000 per cm. The index is at 1550 nm, from that spectrum alone. The index leaves out the defects' absorption, below the Tauc gap or under 0.25 eV in r²SCAN. A nearly gapless cell's index can be a fifth from the others'.", "check_against_measurements": {"summary": "Against measurements on chalcogenide films and glasses, this method's mean error, and its root-mean-square error in a change, were: density 3% low and 4% (32 cases, and 1 with no value); Young's modulus 14% low and 20% (32 cases); index 7% high and 11% (18 cases); dielectric constant κ 4% high and 24% (8 cases, and 2 with no value); Tauc gap 22% low and 29% (27 cases). Over amorphous materials of all sorts, they were 1% high and 2% for 50 bond lengths, and 1% high and 13% for 53 coordination numbers. Between like materials the Tauc gap did no better than predicting no change. There were too few cases to judge dielectric constant κ. No formation energy or thermal conductivity was compared.", "properties": {"density": {"bar": "met", "least_change_taken_as_resolved": "10%"}, "Young's modulus": {"bar": "missed, with an error in a change of 20%, against a bar of 13% and 44% for predicting no change", "least_change_taken_as_resolved": "22%"}, "refractive index": {"bar": "missed, with an error in a change of 11%, against a bar of 3.5% and 22% for predicting no change", "least_change_taken_as_resolved": "13%"}, "mean bond length": {"bar": "missed, with an error in a change of 2.7% among films, against a bar of 2% and 22% for predicting no change", "least_change_taken_as_resolved": "4%"}, "mean coordination number": {"bar": "missed, with an error in a change of 13% (15% among films), against a bar of 10% and 69% for predicting no change", "least_change_taken_as_resolved": "17%"}}, "failed": {"Tauc gap, between like materials": "an error in a change of 29%, against a bar of 9% and 24% for predicting no change"}}, "atoms_in_the_cell": {"Ge": 8, "Se": 55, "Si": 37}, "density_g_per_cm3": 3.466, "youngs_modulus_gpa": 22.002, "mean_coordination": 2.88, "mean_bond_length_angstrom": 2.341, "formation_energy_ev_per_atom": -0.262, "static_dielectric_constant": 8.601, "refractive_index": 2.472, "tauc_gap_ev": 1.959, "bulk_modulus_gpa": 15.994, "shear_modulus_gpa": 8.657, "electronic_dielectric_constant": 6.011, "hse06_gap_between_levels_at_gamma_ev": 1.087, "failures": [], "structure_from_the_learned_potential": {"cubic_cell_side_angstrom": 14.153, "positions_angstrom": {"Ge": [[12.112, 8.286, 9.635], [4.678, 8.585, 12.653], [10.075, 4.878, 11.931], [3.035, 12.865, 13.613], [1.176, 11.393, 7.674], [3.806, 11.37, 7.592], [10.325, 10.534, 4.034], [3.32, 9.194, 1.505]], "Se": [[7.858, 5.41, 0.413], [12.305, 4.525, 10.552], [0.522, 10.919, 5.364], [3.256, 12.855, 5.599], [7.837, 8.247, 12.086], [6.823, 11.778, 6.06], [9.101, 5.958, 9.529], [11.668, 5.101, 6.902], [3.196, 0.341, 10.469], [1.683, 10.749, 2.415], [4.355, 5.895, 5.243], [11.718, 3.445, 14.051], [9.289, 1.854, 11.452], [5.69, 3.287, 10.716], [5.776, 0.458, 3.677], [0.141, 3.404, 2.225], [5.548, 0.8, 7.451], [8.992, 13.099, 2.088], [0.821, 4.751, 5.559], [4.131, 6.419, 11.52], [14.096, 7.839, 10.874], [11.358, 2.029, 3.451], [12.281, 11.272, 2.713], [13.573, 9.287, 7.998], [0.755, 11.442, 10.94], [8.903, 8.991, 1.43], [8.805, 0.379, 5.376], [3.228, 3.287, 7.788], [2.163, 9.073, 13.377], [5.728, 10.822, 2.56], [11.517, 8.557, 5.039], [1.188, 0.236, 2.529], [3.542, 3.395, 3.071], [6.719, 4.405, 7.152], [2.949, 2.438, 13.795], [5.895, 7.94, 8.424], [11.487, 12.082, 6.03], [9.171, 10.045, 8.251], [2.326, 6.913, 8.195], [6.299, 1.128, 13.507], [6.533, 11.469, 13.575], [10.825, 5.815, 2.86], [12.139, 9.05, 13.558], [11.164, 1.415, 8.109], [0.029, 0.851, 11.764], [6.969, 8.311, 4.89], [6.645, 12.607, 9.931], [0.85, 5.226, 13.056], [3.768, 9.51, 5.696], [1.4, 6.688, 2.399], [11.468, 12.119, 9.902], [0.289, 13.616, 8.117], [7.948, 3.827, 3.974], [11.767, 13.697, 14.034], [4.264, 10.209, 10.807]], "Si": [[8.491, 3.93, 8.46], [8.312, 0.264, 12.816], [7.838, 12.262, 11.872], [5.385, 13.552, 5.678], [4.887, 13.006, 2.316], [7.354, 0.333, 8.796], [2.725, 5.227, 6.746], [1.69, 4.672, 3.475], [9.62, 2.474, 4.902], [8.943, 7.393, 13.961], [10.27, 2.516, 1.466], [1.08, 13.627, 10.242], [12.695, 10.112, 6.071], [10.263, 3.267, 7.058], [5.05, 4.306, 8.754], [5.78, 10.252, 4.754], [11.206, 6.919, 13.267], [2.65, 10.993, 12.173], [10.24, 12.056, 7.956], [9.728, 0.412, 0.499], [11.339, 6.009, 8.983], [2.185, 0.628, 12.527], [5.33, 13.31, 0.021], [7.626, 2.33, 9.942], [2.62, 12.696, 1.794], [4.327, 6.479, 9.31], [2.121, 2.135, 1.733], [9.103, 10.234, 12.028], [10.22, 10.195, 14.109], [13.149, 6.172, 12.043], [0.063, 5.459, 1.002], [11.888, 5.594, 0.875], [9.134, 4.45, 2.118], [9.346, 0.074, 7.588], [5.215, 7.765, 6.27], [10.852, 12.065, 1.194], [10.489, 10.053, 10.157]]}}, "structure_relaxed_by_dft": {"cubic_cell_side_angstrom": 14.19, "positions_angstrom": {"Ge": [[12.16, 8.259, 9.02], [4.627, 8.642, 12.632], [10.022, 4.768, 11.856], [3.03, 12.906, 13.742], [1.286, 12.219, 7.541], [3.837, 11.921, 7.542], [10.889, 9.706, 4.123], [3.22, 9.246, 1.766]], "Se": [[7.751, 5.368, 0.496], [12.271, 4.427, 10.607], [0.308, 12.426, 5.353], [3.529, 13.059, 5.348], [7.755, 8.221, 12.095], [6.986, 11.79, 5.801], [9.012, 5.829, 9.581], [11.597, 5.006, 6.988], [3.266, 0.369, 10.739], [1.75, 10.884, 2.784], [4.283, 5.985, 5.317], [11.794, 3.208, 14.097], [9.273, 1.701, 11.502], [5.688, 3.193, 10.717], [6.027, 0.496, 3.469], [0.121, 3.455, 2.166], [5.571, 0.635, 7.493], [8.996, 12.971, 2.07], [0.721, 4.851, 5.603], [4.24, 6.386, 11.573], [14.047, 7.881, 10.572], [11.341, 1.959, 3.487], [12.33, 11.092, 2.646], [0.009, 10.267, 8.117], [0.587, 11.693, 11.226], [8.8, 8.959, 1.404], [8.778, 0.326, 5.395], [3.196, 3.233, 7.744], [2.169, 9.232, 13.622], [5.62, 10.789, 2.505], [13.009, 8.705, 5.029], [1.23, 0.32, 2.5], [3.462, 3.532, 3.209], [6.682, 4.272, 7.163], [3.198, 2.531, 14.003], [5.819, 7.901, 8.489], [11.22, 11.773, 5.895], [8.947, 9.966, 8.337], [2.248, 6.835, 8.314], [6.36, 0.99, 13.52], [6.456, 11.344, 13.532], [10.908, 5.757, 2.674], [12.104, 8.898, 13.664], [11.147, 1.281, 8.098], [0.163, 1.13, 12.142], [6.821, 8.35, 4.929], [6.571, 12.625, 10.059], [0.931, 5.428, 12.971], [3.682, 9.687, 5.832], [1.23, 6.734, 2.364], [11.357, 11.957, 9.88], [0.272, 0.013, 8.515], [8.006, 3.82, 3.984], [11.814, 13.592, 14.144], [3.974, 10.21, 10.778]], "Si": [[8.458, 3.826, 8.495], [8.369, 0.085, 12.848], [7.869, 12.142, 11.915], [5.675, 13.671, 5.514], [4.95, 13.038, 2.306], [7.389, 0.206, 8.841], [2.662, 5.227, 6.78], [1.556, 4.77, 3.498], [9.613, 2.428, 4.931], [8.911, 7.327, 13.985], [10.293, 2.428, 1.465], [1.06, 13.868, 10.581], [13.285, 10.648, 6.099], [10.246, 3.17, 7.105], [5.017, 4.224, 8.76], [5.652, 10.296, 4.749], [11.092, 6.795, 13.067], [2.531, 11.087, 12.277], [10.161, 11.853, 7.949], [9.761, 0.283, 0.523], [11.289, 5.954, 9.094], [2.315, 0.76, 12.793], [5.363, 13.238, 14.181], [7.635, 2.206, 9.973], [2.644, 12.749, 1.908], [4.282, 6.406, 9.354], [2.161, 2.253, 1.797], [9.143, 10.11, 12.008], [10.202, 10.068, 14.125], [13.168, 6.306, 11.891], [0.027, 5.485, 0.821], [11.869, 5.469, 0.614], [9.149, 4.403, 2.063], [9.362, 14.088, 7.59], [5.082, 7.87, 6.346], [10.85, 11.917, 1.194], [10.5, 9.766, 10.108]]}}, "run_times": ["melt and quench on a learned NEP in LAMMPS, and an anneal on PET-MAD-S 1.6, 6 runs (100 atoms): 1,451 to 1,499 s each on 4 vCPUs (AMD EPYC).", "r²SCAN+rVV10 relaxation in VASP, 6 runs (100 atoms): 533 to 1,262 s each on 16 vCPUs (AMD EPYC).", "r²SCAN response to a field in VASP, 4 runs (100 atoms): 797 to 1,619 s each on 16 vCPUs (AMD EPYC, Intel Xeon).", "r²SCAN+rVV10 force constants in VASP, 4 runs (100 atoms): 374 to 1,028 s each on 16 vCPUs (AMD EPYC, Intel Xeon).", "r²SCAN+rVV10 elastic constants in VASP, 6 runs (100 atoms): 660 to 1,510 s each on 16 vCPUs (AMD EPYC, Intel Xeon).", "HSE06 levels in VASP, 4 runs (100 atoms): 98 to 235 s each on 16 vCPUs (AMD EPYC, Intel Xeon).", "r²SCAN optical spectrum in VASP, 4 runs (100 atoms): 306 to 551 s each on 16 vCPUs (AMD EPYC, Intel Xeon)."]}